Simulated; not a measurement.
{"formula": "MoFeP", "space_group": "Pnma", "property": "a calculation that gave no result", "of": {"calculation": "magnetocrystalline anisotropy", "settings": {"functional": "r2SCAN", "self-consistent": false}}, "method": {"name": "magnetocrystalline anisotropy, for the crystal as relaxed in r²SCAN", "program": "dft"}, "notes": ["The remaining notes are on the crystal's structure and ground state.", "r²SCAN puts the magnetic metals Cr, Fe and Co too low in energy beside many of their compounds, so one that has been made can seem unstable, most of all where that element is among its competing phases.", "r²SCAN can give a metal moments that are too large, or that the real one lacks, and can choose the wrong order."], "caution": "The crystal's structure or ground state is in some doubt; see the notes after the results.", "structure": {"cell": {"a": 5.893, "b": 3.638, "c": 6.682}, "sites": [["Mo", "4c", 0.027, 0.25, 0.1727], ["Fe", "4c", 0.14, 0.25, 0.5629], ["P", "4c", 0.2719, 0.25, 0.88]], "relaxed_in": "r²SCAN", "starting_structure": "a calculated one from the Materials Project"}, "ground_state": {"method": "r²SCAN", "program": "dft", "energy_above_hull_meV_per_atom": 16, "magnetic_order": "antiferromagnetic", "kind_of_order_is_decided_in_this_method": false}, "notes_on_the_results": {"notes": ["The anisotropy is not settled, since the spins' response to spin–orbit coupling could not be solved.", "The remaining notes are on the crystal's structure and ground state.", "Learned potentials relaxed some other structures of this formula and put them higher, and DFT didn't calculate them, so one may still be lower.", "The magnetic order is undecided, since the lowest states are too close to rank with confidence."]}, "run_times": {"this_calculation": ["r²SCAN single point with force-theorem magnetic anisotropy, stopped by an error (12 atoms, 350 k-points, spin-polarised): 82 s on 16 vCPUs (Intel Xeon)."]}}